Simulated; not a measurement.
{"material": "an amorphous solid of 26.0% H, 37.7% N, 36.4% Si by atoms, at 2.3 g/cm³", "nominal_atomic_percent": {"H": 25.97, "N": 37.66, "Si": 36.36}, "how_its_cells_were_made": "Learned potentials (NEPs) cooled 6 melts of about 121 atoms (starting temperature 3800 to 4000 K) at 8.3 to 8.8 K/ps, at the stated density. Of several coolings of each, the amorphous one of lowest energy was annealed by the learned potential PET-MAD. The amorphous ones were 6 from the NEP fitted to PBEsol. VASP, in r²SCAN+rVV10 without spin, then relaxed each glass's atoms at 0 K. Springs hindered gas molecules from forming while it was hot. The density is an input. So fast a quench leaves far more dangling bonds than a real film has, and the composition may really crystallise or unmix.", "cell": "Number 2 of 6. One cell's values scatter about the glass's.", "atoms_in_the_cell": {"H": 32, "N": 46, "Si": 44}, "structure": {"method": "A learned potential's quench, last relaxed in r²SCAN+rVV10 by our DFT code.", "cubic_cell_side_angstrom": 11.135, "positions_angstrom": {"H": [[7.7, 4.08, 10.12], [3.84, 9.26, 10.94], [9.74, 1.55, 6.53], [2.95, 5.47, 3.63], [6.85, 0.88, 6.04], [5.43, 4.09, 6.65], [8.98, 6.39, 4.53], [8.91, 7.76, 0.34], [1.58, 0.78, 6.42], [6.78, 6.82, 8.66], [7.34, 4.74, 5.1], [11.04, 0.97, 7.86], [10.53, 8.96, 3.98], [10.91, 0.21, 4.9], [8.62, 2.73, 4.54], [6.81, 5.57, 0.24], [0.72, 2.39, 4.38], [2.07, 0.46, 4.1], [3.3, 3.12, 7.49], [9.98, 0.51, 1.45], [4.06, 4.07, 5.23], [8.71, 6.27, 9.4], [0.72, 3.02, 6.65], [5.11, 5.8, 4.71], [0.82, 4.46, 3.23], [2.18, 5.12, 5.7], [0.74, 10.77, 2.3], [9.55, 2.5, 2.81], [10.93, 6.92, 1.83], [6.33, 4.44, 8.82], [3.28, 0.98, 8.32], [8.68, 9.69, 5.97]], "N": [[6.74, 7.91, 4.45], [5.8, 2.35, 3.97], [6.31, 9.18, 6.78], [6.36, 8.14, 10.84], [8.56, 8.99, 8.61], [2.02, 8.99, 9.19], [0.26, 6.91, 5.4], [3.34, 10.08, 2.31], [3.02, 2.9, 3.18], [2.24, 6.11, 1.25], [4.06, 8.79, 4.92], [8.27, 0.65, 8.57], [8.98, 7.25, 6.96], [8.18, 10.3, 10.98], [6.97, 6.13, 2.74], [0.72, 2.3, 1.72], [1.77, 8.07, 3.2], [4.61, 8.02, 8.89], [2.31, 6.21, 9.67], [7.35, 0.77, 2.17], [1.14, 8.85, 0.61], [2.57, 7.36, 7.06], [1.45, 9.45, 5.56], [7.49, 9.01, 2.15], [4.72, 4.73, 1.85], [0.45, 4.69, 10.4], [10.89, 7.48, 9.44], [5.62, 10.57, 0.9], [6.91, 1.63, 10.62], [4.26, 1.49, 5.7], [9.53, 2.76, 0.16], [0.75, 1.91, 10.12], [4.79, 1.82, 1.55], [10.02, 3.19, 8.52], [5.98, 10.57, 4.17], [10.73, 10.34, 9.71], [2.58, 0.48, 0.52], [7.77, 3.01, 7.0], [0.54, 5.42, 7.68], [2.76, 3.45, 0.33], [5.63, 10.51, 9.28], [4.43, 7.36, 2.7], [3.63, 9.98, 7.31], [9.81, 4.59, 6.01], [5.59, 1.97, 8.18], [7.1, 3.44, 1.52]], "Si": [[2.92, 8.84, 6.19], [2.97, 7.53, 8.77], [7.15, 0.33, 0.51], [0.54, 0.53, 9.11], [5.81, 0.97, 5.02], [7.77, 8.69, 0.48], [9.3, 7.41, 8.68], [6.45, 5.05, 1.57], [4.11, 0.25, 1.36], [8.06, 8.77, 6.95], [2.09, 5.04, 11.02], [1.17, 7.44, 1.67], [6.54, 0.88, 9.09], [10.7, 3.21, 10.1], [5.15, 9.41, 8.02], [10.87, 3.98, 7.2], [9.77, 6.31, 5.74], [6.67, 10.37, 2.63], [1.29, 3.05, 3.19], [0.54, 8.9, 10.09], [1.75, 2.0, 0.36], [10.17, 1.96, 1.59], [8.97, 10.41, 9.45], [0.64, 5.98, 9.27], [3.45, 8.64, 3.28], [3.85, 3.26, 1.67], [1.82, 10.26, 1.45], [1.21, 0.0, 5.21], [7.83, 3.04, 11.13], [8.96, 2.0, 7.72], [5.27, 9.43, 10.69], [8.35, 3.77, 5.55], [4.16, 2.8, 4.5], [5.74, 6.72, 3.74], [5.78, 9.1, 5.12], [8.07, 7.6, 3.15], [3.55, 5.93, 2.37], [6.33, 2.16, 2.35], [1.46, 6.19, 6.42], [4.08, 1.87, 7.37], [0.61, 8.33, 4.5], [2.44, 10.44, 8.47], [5.71, 6.79, 9.75], [6.3, 3.5, 7.69]]}}, "density": {"method": "It's an input.", "g_per_cm3": 2.3}, "pressure": {"method": "The static pressure at that density, in r²SCAN+rVV10 by our DFT code.", "known_error": "It was within 1.5 GPa of VASP's in 19 films. It depends on the quench, and isn't a prediction of a deposited film's stress.", "gpa": 0.1}, "thermal_conductivity": {"method": "Calculated by the harmonic theory of Allen and Feldman, in r²SCAN+rVV10 without spin, by our plane-wave PAW DFT code. That relaxed the cell's atoms again at its volume, to 0.003 eV/Å, and found its force constants by perturbation theory, at 500 eV and the k-point (¼, ¼, ¼). They were interpolated to 4×4×4 wavevectors. The long-ranged forces of the Born charges are left out in this cell, where the filled and empty levels at that k-point, which may be a defect's, lie within 0.5 eV, and the levels there are smeared by 0.05 eV. A mode's diffusivity sums its couplings to the others by the heat flux, and we gave that sum's delta function a Gaussian's standard deviation of 1.8 meV, which is four spacings of the lower half of the modes. The modes have Bose–Einstein statistics, and the structure is frozen at every temperature. Anharmonicity, the long free paths of sound waves, any electrons' heat and a film's interfaces are left out.", "known_error": "It failed its check, and can read far too low. For 17 films of silicon nitride, silicon and carbon at room temperature, it gave a median 0.7 of the measured value, and 0.4 to 1.0 for eight in ten. It told them apart no better than one constant does. Hydrogenated silicon came out at a third of the measured value, and a bulk diamond-like carbon at under a tenth. Three carbon films read 0.8 to 1.5 at room temperature, and 0.4 to 0.9 at 100 K.", "at_300_k_w_per_m_k": 0.807, "along_x_y_and_z_at_300_k_w_per_m_k": [0.766, 0.867, 0.789], "by_temperature_w_per_m_k": {"100 K": 0.336, "150 K": 0.508, "200 K": 0.636, "250 K": 0.733, "300 K": 0.807, "400 K": 0.911, "500 K": 0.975, "600 K": 1.02}}, "run_times": ["r²SCAN+rVV10 relaxation, perturbation theory and Allen–Feldman sums in our DFT code (122 atoms): 668 s on 16 vCPUs (AMD EPYC)."]}